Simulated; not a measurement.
{"material": "amorphous Al₀.₆Ba₀.₄O₁.₃ on Si", "family": "amorphous insulators on silicon, germanium and other cubic channels", "design": {"channel": "Si", "host": "Al", "guest": "Ba", "share": 0.4, "nitrogen": 0}, "what": "one periodic stack of amorphous Al₀.₆Ba₀.₄O₁.₃ and Si(001), with two interfaces", "formula": "Al30Ba20O81Si88", "method": "A stack is periodic, with two abrupt interfaces on Si(001), and has no native oxide, interlayer, hydrogen or fixed charge. The insulator has just enough extra anions to take the electrons of the faces' cut bonds. The insulator was melted and quenched between the faces by the learned potential PET-MAD, with every mass set to 25 u, under restraints that keep the channel whole, its back bonds free of anions, the anions apart and the film unpolarised. Then r²SCAN relaxed it for up to about eight steps at one k-point, with the channel's inner planes held, and lined up the two sides by the potentials at their atoms. The insulator's edges are medians over 6 cells of the glass alone, which PET-MAD quenched and r²SCAN relaxed. They are from PBE0 with 1/ε∞ of exact exchange, in one snapshot of PET-MAD's zero-point and 300 K vibrations. The channel's edges are HSE06's at r²SCAN's lattice, with the valence edge raised as spin–orbit coupling raises r²SCAN's. The code is our DFT code, but for the channel's lattice and spin–orbit shift and the glass's ε∞, which are VASP's.", "check_against_measurements": {"summary": "This method failed its check, against internal photoemission from one group on 12 channels and photoemission from seven groups on silicon. Between channels, a change in the insulator's conduction edge over the channel's valence edge was 0.68 eV off (root mean square), where 0.5 was allowed and predicting no change gives 0.70. A change of insulator was 0.69 eV off for electrons, against 0.64, and 0.87 for holes, against 0.92. Without silica, both were about twice as far off as predicting no change. Against internal photoemission, the conduction edges of insulators other than silica lay 0.5 eV too low on silicon, on average, and 0.5 eV too high on germanium. Barriers for holes were 0.7 eV too high on average, and Al₂O₃'s and HfO₂'s on silicon 0.9 to 2.3 eV too high. Nine of the alloy channels weren't compared, SiGe among them. The channel's gap, which the barrier for electrons subtracts, is unchecked, as are the density, the permittivity and the bonds.", "properties": {}}, "caveats": ["The potential feels no long-range field, and it sets where the ions near the interface end up, and so the interface's dipole. Melting eight pairs again in r²SCAN moved their mean barriers by up to 0.7 eV, and the standard errors leave that out.", "A stack has a gap if r²SCAN gives it over 0.3 eV at its one k-point. The others are averaged in, and the mean is unsound if they are the majority.", "By our own rule, a cell is partly crystallised if its cations' strongest Bragg peak is over half a perfect crystal's. Glassy ones have 0.15 to 0.4 of it, and some lie between.", "The hybrid's gaps of these glasses can miss those of real films by about 2 eV either way. Silica's is 9.9 eV against a measured 8.9 (Afanas'ev and Stesmans, 2000)."], "why_null": "On silicon, melts by this potential put the conduction edges of Al₂O₃, AlN and ZrO₂ 0.9 to 1.7 eV below those from internal photoemission, so such melts' barriers are left null where the cations are mostly Al or mostly Zr.", "against_photoemission": "This very pair wasn't compared. In the check's Al₂O₃ on Si, the insulator's conduction edge over the channel's valence edge is 1.37 eV below the median of 4 series of measurements (whose values span 0.6 eV), and the barrier for holes is 1.87 eV above the median of 6 series of measurements (whose values span 1.0 eV). This design may miss by another amount.", "this_stack": {"electron_barrier_ev": null, "hole_barrier_ev": null, "r2scan_gap_at_one_k_point_ev": 1.18}, "mean_of_all_stacks": {"electron_barrier_ev": null, "hole_barrier_ev": null, "percent_with_a_gap": 100.0}, "partly_crystallised": false, "strongest_bragg_peak_of_the_cations": 0.165, "mean_atom_of_the_channel_faces": {"bonds_to_insulator_anions": 2.0, "bonds_to_insulator_cations": 0.0, "bonds_along_the_face": 0.0, "share_with_under_four_bonds": 0.0}, "largest_force_left_ev_angstrom": 0.074, "quench_ps": 13.8, "structure_from_learned_potential": {"lattice_angstrom": [[10.88, 0.0, 0.0], [0.0, 10.88, 0.0], [0.0, 0.0, 33.654]], "sites_fractional": [["Si", 0.0129, 0.0239, 0.3996], ["Si", 0.2177, 0.2374, 0.4052], ["Si", 0.9766, 0.4841, 0.4056], ["Si", 0.271, 0.7757, 0.4081], ["Si", 0.457, 0.0051, 0.414], ["Si", 0.7831, 0.2621, 0.4015], ["Si", 0.5308, 0.5305, 0.4055], ["Si", 0.7218, 0.7534, 0.3989], ["Si", 0.1221, 0.3841, 0.3643], ["Si", 0.3654, 0.1334, 0.366], ["Si", 0.1286, 0.8759, 0.3651], ["Si", 0.3771, 0.6313, 0.3668], ["Si", 0.6287, 0.3749, 0.367], ["Si", 0.8793, 0.1292, 0.3578], ["Si", 0.6076, 0.8986, 0.3657], ["Si", 0.8743, 0.6338, 0.3655], ["Si", 0.0064, 0.2566, 0.3213], ["Si", 0.2512, 0.0017, 0.3238], ["Si", 0.0031, 0.751, 0.3243], ["Si", 0.2534, 0.5049, 0.325], ["Si", 0.5009, 0.2518, 0.3258], ["Si", 0.7465, 0.0009, 0.323], ["Si", 0.4997, 0.7561, 0.3243], ["Si", 0.7507, 0.5018, 0.3245], ["Si", 0.125, 0.125, 0.2829], ["Si", 0.375, 0.375, 0.2829], ["Si", 0.125, 0.625, 0.2829], ["Si", 0.375, 0.875, 0.2829], ["Si", 0.625, 0.125, 0.2829], ["Si", 0.875, 0.375, 0.2829], ["Si", 0.625, 0.625, 0.2829], ["Si", 0.875, 0.875, 0.2829], ["Si", 0.0, 0.0, 0.2425], ["Si", 0.25, 0.25, 0.2425], ["Si", 0.0, 0.5, 0.2425], ["Si", 0.25, 0.75, 0.2425], ["Si", 0.5, 0.0, 0.2425], ["Si", 0.75, 0.25, 0.2425], ["Si", 0.5, 0.5, 0.2425], ["Si", 0.75, 0.75, 0.2425], ["Si", 0.125, 0.375, 0.202], ["Si", 0.375, 0.125, 0.202], ["Si", 0.125, 0.875, 0.202], ["Si", 0.375, 0.625, 0.202], ["Si", 0.625, 0.375, 0.202], ["Si", 0.875, 0.125, 0.202], ["Si", 0.625, 0.875, 0.202], ["Si", 0.875, 0.625, 0.202], ["Si", 0.0, 0.25, 0.1616], ["Si", 0.25, 0.0, 0.1616], ["Si", 0.0, 0.75, 0.1616], ["Si", 0.25, 0.5, 0.1616], ["Si", 0.5, 0.25, 0.1616], ["Si", 0.75, 0.0, 0.1616], ["Si", 0.5, 0.75, 0.1616], ["Si", 0.75, 0.5, 0.1616], ["Si", 0.125, 0.125, 0.1212], ["Si", 0.375, 0.375, 0.1212], ["Si", 0.125, 0.625, 0.1212], ["Si", 0.375, 0.875, 0.1212], ["Si", 0.625, 0.125, 0.1212], ["Si", 0.875, 0.375, 0.1212], ["Si", 0.625, 0.625, 0.1212], ["Si", 0.875, 0.875, 0.1212], ["Si", 0.0008, 0.0029, 0.0805], ["Si", 0.2497, 0.2493, 0.0804], ["Si", 0.0063, 0.4987, 0.08], ["Si", 0.2511, 0.7438, 0.0808], ["Si", 0.5029, 0.0003, 0.0804], ["Si", 0.7508, 0.2501, 0.079], ["Si", 0.5063, 0.4947, 0.0795], ["Si", 0.7498, 0.75, 0.0809], ["Si", 0.134, 0.375, 0.0376], ["Si", 0.3773, 0.1265, 0.0404], ["Si", 0.1256, 0.8729, 0.0421], ["Si", 0.3782, 0.6169, 0.0402], ["Si", 0.6316, 0.3739, 0.0352], ["Si", 0.8863, 0.1353, 0.0382], ["Si", 0.631, 0.8784, 0.0393], ["Si", 0.881, 0.6291, 0.0417], ["Si", 0.9923, 0.2767, 0.9944], ["Si", 0.2702, 0.9768, 0.0037], ["Si", 0.9819, 0.7748, 0.0003], ["Si", 0.2809, 0.474, 0.9958], ["Si", 0.4856, 0.2567, 0.9964], ["Si", 0.7769, 0.9939, 0.0006], ["Si", 0.4837, 0.7632, 0.0023], ["Si", 0.7839, 0.4909, 0.9987], ["O", 0.0264, 0.5322, 0.4491], ["O", 0.6639, 0.7291, 0.8586], ["Ba", 0.8799, 0.47, 0.5225], ["Al", 0.1315, 0.9128, 0.5857], ["Ba", 0.0079, 0.5213, 0.9184], ["O", 0.2866, 0.955, 0.5862], ["O", 0.651, 0.6399, 0.6838], ["O", 0.0623, 0.9253, 0.5397], ["Ba", 0.6023, 0.1475, 0.812], ["O", 0.1985, 0.5283, 0.8505], ["O", 0.2111, 0.1331, 0.7798], ["O", 0.4386, 0.8294, 0.635], ["Al", 0.1733, 0.0942, 0.8291], ["O", 0.8763, 0.882, 0.9904], ["Ba", 0.3353, 0.9897, 0.6831], ["O", 0.1162, 0.1259, 0.4147], ["O", 0.8576, 0.5871, 0.8015], ["Ba", 0.2584, 0.765, 0.9335], ["Ba", 0.6135, 0.6242, 0.6006], ["O", 0.6823, 0.2123, 0.8893], ["O", 0.2048, 0.3912, 0.7846], ["O", 0.5195, 0.1878, 0.9539], ["O", 0.8891, 0.3865, 0.9862], ["O", 0.5818, 0.0327, 0.6669], ["O", 0.8465, 0.0606, 0.6633], ["Al", 0.626, 0.8817, 0.8485], ["O", 0.966, 0.2709, 0.738], ["Al", 0.4858, 0.1777, 0.5005], ["O", 0.7316, 0.038, 0.9565], ["O", 0.6396, 0.142, 0.5133], ["O", 0.1812, 0.7518, 0.596], ["Al", 0.2899, 0.2701, 0.7632], ["O", 0.2813, 0.0134, 0.8579], ["O", 0.5129, 0.7108, 0.959], ["O", 0.1224, 0.6082, 0.5219], ["O", 0.1694, 0.2354, 0.8561], ["O", 0.7536, 0.1679, 0.437], ["O", 0.7408, 0.8173, 0.4422], ["Al", 0.3466, 0.8005, 0.5926], ["Al", 0.3478, 0.596, 0.8432], ["O", 0.9406, 0.7138, 0.5705], ["Al", 0.7563, 0.2182, 0.4864], ["O", 0.0698, 0.4105, 0.6734], ["O", 0.4782, 0.34, 0.5059], ["Al", 0.3347, 0.8817, 0.8356], ["O", 0.9145, 0.7615, 0.863], ["Ba", 0.5271, 0.2696, 0.693], ["O", 0.0962, 0.1413, 0.6816], ["Ba", 0.1088, 0.1216, 0.4957], ["O", 0.7858, 0.5032, 0.8667], ["Al", 0.8344, 0.7007, 0.7623], ["Ba", 0.7781, 0.0831, 0.572], ["O", 0.9614, 0.7613, 0.484], ["Al", 0.7784, 0.5388, 0.692], ["O", 0.2743, 0.8541, 0.7867], ["Al", 0.0949, 0.2891, 0.706], ["O", 0.0234, 0.015, 0.8307], ["O", 0.2501, 0.2816, 0.4494], ["Ba", 0.569, 0.4967, 0.7865], ["Al", 0.8539, 0.4355, 0.8233], ["O", 0.5012, 0.5114, 0.4524], ["O", 0.4938, 0.8864, 0.8156], ["Al", 0.571, 0.925, 0.6254], ["O", 0.9645, 0.258, 0.6181], ["Al", 0.8071, 0.2893, 0.7434], ["Ba", 0.1354, 0.6326, 0.7754], ["Al", 0.9844, 0.1174, 0.645], ["O", 0.4759, 0.0723, 0.4566], ["Al", 0.9667, 0.419, 0.6332], ["O", 0.8871, 0.632, 0.7184], ["O", 0.4759, 0.8196, 0.7273], ["Ba", 0.227, 0.3245, 0.6226], ["Al", 0.3965, 0.0786, 0.5805], ["O", 0.3713, 0.8804, 0.4241], ["Al", 0.149, 0.3813, 0.8331], ["O", 0.3784, 0.164, 0.6244], ["O", 0.9327, 0.818, 0.7811], ["O", 0.219, 0.0044, 0.9602], ["O", 0.0396, 0.2435, 0.9502], ["Ba", 0.2975, 0.4716, 0.4862], ["Al", 0.8016, 0.6557, 0.8481], ["O", 0.3297, 0.7464, 0.8635], ["O", 0.2604, 0.2878, 0.7116], ["Ba", 0.915, 0.1741, 0.8837], ["O", 0.384, 0.3646, 0.9816], ["O", 0.4634, 0.4937, 0.8548], ["Al", 0.9134, 0.8881, 0.8291], ["O", 0.7733, 0.3265, 0.7949], ["O", 0.6736, 0.7066, 0.7643], ["O", 0.43, 0.7237, 0.558], ["O", 0.7532, 0.555, 0.957], ["O", 0.5852, 0.9705, 0.8915], ["O", 0.8127, 0.9076, 0.5164], ["Ba", 0.0037, 0.034, 0.7488], ["Al", 0.422, 0.7912, 0.7748], ["Ba", 0.8867, 0.791, 0.6499], ["O", 0.5397, 0.0052, 0.5809], ["O", 0.2246, 0.527, 0.9556], ["O", 0.3642, 0.1334, 0.5328], ["O", 0.7399, 0.8783, 0.7092], ["Al", 0.0832, 0.6635, 0.4741], ["O", 0.6343, 0.6371, 0.4083], ["Al", 0.5916, 0.451, 0.4938], ["O", 0.8851, 0.368, 0.4149], ["Ba", 0.5913, 0.4393, 0.9111], ["Ba", 0.7239, 0.7828, 0.9335], ["O", 0.7001, 0.8414, 0.612], ["Ba", 0.5634, 0.8401, 0.5096], ["Al", 0.6262, 0.7644, 0.7175], ["O", 0.0392, 0.9849, 0.6197], ["O", 0.7226, 0.374, 0.4798], ["O", 0.4527, 0.2708, 0.7662], ["O", 0.3777, 0.8711, 0.9962], ["Al", 0.0846, 0.6361, 0.5722], ["O", 0.7278, 0.403, 0.7162], ["O", 0.057, 0.4944, 0.5951], ["Al", 0.722, 0.031, 0.6944], ["O", 0.8928, 0.2149, 0.5144], ["O", 0.7644, 0.9581, 0.8321], ["Al", 0.6246, 0.1001, 0.9212], ["O", 0.9588, 0.9818, 0.4428], ["Ba", 0.2728, 0.1896, 0.9222], ["Al", 0.9407, 0.8231, 0.5334], ["O", 0.2122, 0.7123, 0.4478], ["O", 0.9894, 0.3836, 0.8427], ["O", 0.3839, 0.6391, 0.7911], ["O", 0.0238, 0.7214, 0.9583], ["O", 0.8339, 0.5047, 0.6434], ["O", 0.723, 0.1488, 0.7323], ["Al", 0.8613, 0.8813, 0.4665], ["O", 0.6461, 0.5602, 0.5276]]}, "structure_after_r2scan": {"lattice_angstrom": [[10.88, 0.0, 0.0], [0.0, 10.88, 0.0], [0.0, 0.0, 33.654]], "sites_fractional": [["Si", 0.0097, 0.0186, 0.3994], ["Si", 0.214, 0.2316, 0.4049], ["Si", 0.9723, 0.4804, 0.4049], ["Si", 0.2664, 0.7709, 0.4075], ["Si", 0.4539, 0.9983, 0.4108], ["Si", 0.7804, 0.2582, 0.401], ["Si", 0.5285, 0.5263, 0.405], ["Si", 0.7183, 0.7487, 0.3988], ["Si", 0.1197, 0.3813, 0.3647], ["Si", 0.362, 0.1309, 0.3652], ["Si", 0.1255, 0.8724, 0.3648], ["Si", 0.3741, 0.6271, 0.3669], ["Si", 0.626, 0.3715, 0.3671], ["Si", 0.8773, 0.1261, 0.3578], ["Si", 0.6061, 0.8945, 0.3655], ["Si", 0.8714, 0.6316, 0.3655], ["Si", 0.0046, 0.2539, 0.3213], ["Si", 0.2482, 0.9992, 0.3233], ["Si", 0.0007, 0.7482, 0.324], ["Si", 0.251, 0.5021, 0.3247], ["Si", 0.4991, 0.2497, 0.3252], ["Si", 0.7447, 0.9987, 0.3228], ["Si", 0.4972, 0.7533, 0.3242], ["Si", 0.7486, 0.4994, 0.3245], ["Si", 0.125, 0.125, 0.2829], ["Si", 0.375, 0.375, 0.2829], ["Si", 0.125, 0.625, 0.2829], ["Si", 0.375, 0.875, 0.2829], ["Si", 0.625, 0.125, 0.2829], ["Si", 0.875, 0.375, 0.2829], ["Si", 0.625, 0.625, 0.2829], ["Si", 0.875, 0.875, 0.2829], ["Si", 0.0, 0.0, 0.2425], ["Si", 0.25, 0.25, 0.2425], ["Si", 0.0, 0.5, 0.2425], ["Si", 0.25, 0.75, 0.2425], ["Si", 0.5, 0.0, 0.2425], ["Si", 0.75, 0.25, 0.2425], ["Si", 0.5, 0.5, 0.2425], ["Si", 0.75, 0.75, 0.2425], ["Si", 0.125, 0.375, 0.202], ["Si", 0.375, 0.125, 0.202], ["Si", 0.125, 0.875, 0.202], ["Si", 0.375, 0.625, 0.202], ["Si", 0.625, 0.375, 0.202], ["Si", 0.875, 0.125, 0.202], ["Si", 0.625, 0.875, 0.202], ["Si", 0.875, 0.625, 0.202], ["Si", 0.0, 0.25, 0.1616], ["Si", 0.25, 0.0, 0.1616], ["Si", 0.0, 0.75, 0.1616], ["Si", 0.25, 0.5, 0.1616], ["Si", 0.5, 0.25, 0.1616], ["Si", 0.75, 0.0, 0.1616], ["Si", 0.5, 0.75, 0.1616], ["Si", 0.75, 0.5, 0.1616], ["Si", 0.125, 0.125, 0.1212], ["Si", 0.375, 0.375, 0.1212], ["Si", 0.125, 0.625, 0.1212], ["Si", 0.375, 0.875, 0.1212], ["Si", 0.625, 0.125, 0.1212], ["Si", 0.875, 0.375, 0.1212], ["Si", 0.625, 0.625, 0.1212], ["Si", 0.875, 0.875, 0.1212], ["Si", 0.0011, 0.0011, 0.0805], ["Si", 0.2499, 0.2489, 0.0809], ["Si", 0.0059, 0.4983, 0.0802], ["Si", 0.2509, 0.7429, 0.081], ["Si", 0.5033, 0.9988, 0.0805], ["Si", 0.7513, 0.2488, 0.079], ["Si", 0.5054, 0.4942, 0.0795], ["Si", 0.7501, 0.7494, 0.0811], ["Si", 0.1324, 0.3728, 0.0383], ["Si", 0.3749, 0.1237, 0.0412], ["Si", 0.1245, 0.8698, 0.0421], ["Si", 0.3758, 0.6153, 0.0402], ["Si", 0.6293, 0.3708, 0.0354], ["Si", 0.8845, 0.1315, 0.0381], ["Si", 0.6301, 0.8756, 0.0392], ["Si", 0.8788, 0.6266, 0.0418], ["Si", 0.9909, 0.2733, 0.9956], ["Si", 0.2688, 0.9751, 0.0041], ["Si", 0.9801, 0.7704, 0.0004], ["Si", 0.2783, 0.4705, 0.9963], ["Si", 0.4821, 0.2527, 0.9975], ["Si", 0.7757, 0.989, 0.0007], ["Si", 0.4816, 0.7613, 0.0028], ["Si", 0.7815, 0.4865, 0.9995], ["O", 0.022, 0.5298, 0.4485], ["O", 0.6505, 0.7154, 0.8607], ["Ba", 0.8727, 0.4582, 0.5177], ["Al", 0.1206, 0.9011, 0.5881], ["Ba", 0.0046, 0.5105, 0.9199], ["O", 0.2735, 0.951, 0.5851], ["O", 0.6375, 0.6283, 0.6803], ["O", 0.0392, 0.9271, 0.5451], ["Ba", 0.5943, 0.1352, 0.815], ["O", 0.1852, 0.5069, 0.8533], ["O", 0.1949, 0.1175, 0.7798], ["O", 0.4268, 0.8331, 0.6346], ["Al", 0.1581, 0.0751, 0.8292], ["O", 0.8766, 0.8793, 0.9893], ["Ba", 0.2952, 0.0045, 0.6763], ["O", 0.1115, 0.1213, 0.4146], ["O", 0.8422, 0.5725, 0.8018], ["Ba", 0.2526, 0.7605, 0.9363], ["Ba", 0.6192, 0.6335, 0.5959], ["O", 0.6746, 0.2009, 0.8893], ["O", 0.1905, 0.3755, 0.7858], ["O", 0.5157, 0.1833, 0.9546], ["O", 0.8879, 0.3832, 0.9869], ["O", 0.5694, 0.0394, 0.6672], ["O", 0.8422, 0.0374, 0.6684], ["Al", 0.6094, 0.8666, 0.85], ["O", 0.9521, 0.2681, 0.7382], ["Al", 0.4737, 0.1717, 0.4974], ["O", 0.7282, 0.0307, 0.9561], ["O", 0.627, 0.1297, 0.5111], ["O", 0.1775, 0.7403, 0.5946], ["Al", 0.2755, 0.2546, 0.7647], ["O", 0.2624, 0.9939, 0.859], ["O", 0.5102, 0.7064, 0.9595], ["O", 0.1137, 0.5984, 0.522], ["O", 0.1548, 0.2164, 0.8564], ["O", 0.7516, 0.158, 0.4353], ["O", 0.7379, 0.8128, 0.4421], ["Al", 0.3414, 0.7995, 0.5914], ["Al", 0.3345, 0.5757, 0.8465], ["O", 0.931, 0.7041, 0.5718], ["Al", 0.7462, 0.2054, 0.4847], ["O", 0.0616, 0.392, 0.6715], ["O", 0.4675, 0.3318, 0.5058], ["Al", 0.3187, 0.8621, 0.8378], ["O", 0.9023, 0.7473, 0.862], ["Ba", 0.5171, 0.2588, 0.6975], ["O", 0.0808, 0.1259, 0.6864], ["Ba", 0.1001, 0.1136, 0.4961], ["O", 0.772, 0.4899, 0.8674], ["Al", 0.8166, 0.6828, 0.7618], ["Ba", 0.7676, 0.0825, 0.5728], ["O", 0.9573, 0.7586, 0.4862], ["Al", 0.7627, 0.5257, 0.6901], ["O", 0.2557, 0.8319, 0.7896], ["Al", 0.083, 0.2773, 0.7069], ["O", 0.0059, 0.9999, 0.8305], ["O", 0.2477, 0.2716, 0.4496], ["Ba", 0.5536, 0.4794, 0.7894], ["Al", 0.84, 0.4212, 0.8247], ["O", 0.497, 0.5019, 0.4517], ["O", 0.4767, 0.8666, 0.8174], ["Al", 0.5568, 0.9307, 0.6261], ["O", 0.942, 0.2351, 0.6197], ["Al", 0.7936, 0.2828, 0.7441], ["Ba", 0.1167, 0.6269, 0.7844], ["Al", 0.9756, 0.1007, 0.648], ["O", 0.4726, 0.066, 0.4537], ["Al", 0.9552, 0.3973, 0.6319], ["O", 0.8695, 0.6201, 0.717], ["O", 0.4518, 0.7904, 0.7281], ["Ba", 0.2503, 0.3772, 0.6318], ["Al", 0.3753, 0.0822, 0.5784], ["O", 0.3681, 0.8751, 0.423], ["Al", 0.1343, 0.3626, 0.834], ["O", 0.34, 0.1758, 0.6197], ["O", 0.9122, 0.8037, 0.7801], ["O", 0.2156, 0.0028, 0.9605], ["O", 0.0373, 0.2416, 0.9508], ["Ba", 0.2895, 0.4668, 0.4829], ["Al", 0.7871, 0.6416, 0.8489], ["O", 0.3126, 0.7266, 0.8658], ["O", 0.2493, 0.2775, 0.7125], ["Ba", 0.9087, 0.1597, 0.8876], ["O", 0.3817, 0.3608, 0.982], ["O", 0.4497, 0.4727, 0.858], ["Al", 0.8957, 0.874, 0.8284], ["O", 0.7585, 0.3153, 0.7954], ["O", 0.6561, 0.6835, 0.7625], ["O", 0.4323, 0.7307, 0.5569], ["O", 0.7507, 0.548, 0.9571], ["O", 0.5731, 0.9621, 0.8922], ["O", 0.8011, 0.9013, 0.5164], ["Ba", 0.976, 0.027, 0.7499], ["Al", 0.403, 0.7707, 0.7763], ["Ba", 0.8693, 0.7881, 0.6537], ["O", 0.5221, 0.0176, 0.5833], ["O", 0.2216, 0.5207, 0.9555], ["O", 0.3535, 0.1168, 0.5281], ["O", 0.7098, 0.8669, 0.7093], ["Al", 0.0774, 0.66, 0.4746], ["O", 0.6325, 0.6319, 0.4095], ["Al", 0.5839, 0.4385, 0.4934], ["O", 0.8817, 0.3642, 0.4158], ["Ba", 0.5836, 0.4308, 0.9147], ["Ba", 0.7195, 0.7737, 0.935], ["O", 0.6916, 0.8555, 0.612], ["Ba", 0.5495, 0.8739, 0.5078], ["Al", 0.6032, 0.7456, 0.7167], ["O", 0.0434, 0.9636, 0.6279], ["O", 0.7104, 0.3595, 0.4768], ["O", 0.4385, 0.2546, 0.7681], ["O", 0.3788, 0.8723, 0.9955], ["Al", 0.0743, 0.6244, 0.5725], ["O", 0.7111, 0.3939, 0.7166], ["O", 0.0511, 0.4799, 0.5954], ["Al", 0.7063, 0.021, 0.6958], ["O", 0.8813, 0.2062, 0.5137], ["O", 0.746, 0.941, 0.8314], ["Al", 0.6164, 0.0909, 0.9221], ["O", 0.957, 0.9732, 0.4427], ["Ba", 0.2659, 0.1871, 0.923], ["Al", 0.9267, 0.8172, 0.5356], ["O", 0.2055, 0.7113, 0.4479], ["O", 0.9755, 0.3682, 0.8434], ["O", 0.3684, 0.6192, 0.7945], ["O", 0.0207, 0.7151, 0.9581], ["O", 0.8229, 0.4837, 0.6429], ["O", 0.7135, 0.1396, 0.7335], ["Al", 0.8572, 0.8757, 0.4671], ["O", 0.6474, 0.5363, 0.5288]]}, "definitions": "The barrier for holes is the channel's valence edge less the insulator's, and that for electrons is the insulator's conduction edge less the channel's. By our own rule, the glass's valence edge passes over one filled level for every 20 anions, which in oxides usually puts it 0.2 to 0.7 eV under the highest, and with nitrogen can put it further. Its conduction edge passes over up to as many empty levels that are spread over fewer than ten atoms.", "run_times": ["r²SCAN and HSE06 on the channel's crystal in our DFT code (8 atoms): 26 s on 16 vCPUs (Intel Xeon).", "melt, quench and vibrations of the glass with PET-MAD, 6 runs (108 atoms): 1,023 to 2,710 s each on 4 vCPUs (AMD EPYC, Intel Xeon).", "r²SCAN relaxation of the glass in our DFT code, 6 runs (108 atoms): 114 to 522 s each on 16 vCPUs (AMD EPYC, Intel Xeon).", "levels of the glass in our DFT code, once with HSE06 and twice with dielectric-dependent PBE0, 6 runs (108 atoms): 257 to 480 s each on 16 vCPUs (Intel Xeon).", "melt and quench of the insulator on the channel with PET-MAD, 10 runs (219 atoms): 889 to 1,910 s each on 16 vCPUs (AMD EPYC, Intel Xeon).", "r²SCAN relaxation of the stack in our DFT code, 10 runs (219 atoms): 110 to 265 s each on 16 vCPUs (AMD EPYC, Intel Xeon)."]}